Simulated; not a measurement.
{"formula": "TiVInC", "space_group": "P-6m2", "property": "magnetic ground state among collinear orders", "method": {"name": "r²SCAN", "program": "dft", "known_error": "On metals of V to Ni other than oxides and halides in our tests, it told rightly whether a magnet has a net moment or is an antiferromagnet in 82 of 96, made strong magnets' net moments 14% too large on average, and gave moments to 13 of 22 that have no magnetic order. Its competing phases and elements may have used any of our builds. Put on one zero, their energies agreed within 0.13 meV per atom in nine of ten, but about one magnetic run in fifty ended in another state."}, "notes": ["The moments are spins alone, and a site's is that within a sphere whose radius is about 0.4 of its atom's shortest bond.", "Plain r²SCAN's moments in the antiferromagnetic metals that we tested were about right where the measured ones are large, but 1 to 2 μB too high where those are about 2 μB or less. Plain r²SCAN also gives moments, small or large, to many metals that have no magnetic order."], "caution": "Some of these results are doubtful; see the notes after them.", "values": {"magnetic_order": "antiferromagnetic", "kind_of_order_is_decided_in_this_method": true, "net_moment_μB_per_formula_unit": 0.0, "site_moments_μB": {"V": [0.54, -0.54], "C": [0.05, -0.05]}, "list_of_orders": [{"order": "spins opposed in none of the V–V pairs at 3.08 Å, all at 4.63 Å and none at 9.13 Å", "energy_meV_per_magnetic_atom": -5.9}, {"order": "the ground state's order (spins opposed in none of the V–V pairs at 3.08 Å, all at 4.63 Å and all at 9.13 Å)", "energy_meV_per_magnetic_atom": -5.7}, {"order": "parallel spins (0.4 μB on V)", "energy_meV_per_magnetic_atom": 0}, {"order": "spins opposed in none of the V–V pairs at 3.08 Å, none at 4.63 Å and all at 9.13 Å (0.4 μB on V)", "energy_meV_per_magnetic_atom": 0.6}]}, "structure": {"cell": {"a": 3.077, "c": 13.802}, "sites": [["Ti", "2g", 0, 0, 0.3239], ["V", "2h", "1/3", "2/3", 0.1681], ["In", "1a", 0, 0, 0], ["In", "1d", "1/3", "2/3", 0.5], ["C", "2i", "2/3", "1/3", 0.2427]], "relaxed_in": "r²SCAN", "starting_structure": "a calculated one from the Open Quantum Materials Database"}, "ground_state": {"method": "r²SCAN", "program": "dft", "energy_above_hull_meV_per_atom": 7}, "notes_on_the_results": {"notes": ["By their coarse meshes of k-points, the list's energies can be several meV off.", "Spins are parallel out to 3.08 Å, and opposed in all of the V–V pairs at 4.64 Å and in none at 5.33 Å. The spins form alternating (001) layers, 4.6 to 9.2 Å apart.", "This is the lowest state found from ten collinear starts. The list's distances and energies, per V, are from rougher runs with fewer k-points, on the structure relaxed from parallel spins. With the two compared states relaxed and with the full k-points, this state lies 5.5 meV per V below parallel spins. The order that is lowest in the list has no final run to set against this one, so the pattern of the opposed spins is in doubt. The list leaves out further states, from +11.8 up."]}}